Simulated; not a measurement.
{"formula": "Y4Ni3Bi8", "space_group": "P-4m2", "property": "optical response and colour of a metal", "method": {"name": "r²SCAN+rVV10", "program": "dft", "known_error": "In our tests on 21 metals, its reflectance near 633 nm missed the measured one by 4 percentage points in the median, but by 19 to 28 in copper, TiN and AuAl₂, and in an earlier test by 38 in VN."}, "notes": ["The spectrum is that of independent particles, without local fields or spin–orbit coupling. The free electrons' damping isn't calculated, but taken as 0.1 eV. The transitions between bands are smeared by 0.1 eV, and their lifetimes, which would smooth peaks and dips, are left out.", "A reflectance is a flat surface's at normal incidence, and the colour is that of its mirror reflection in daylight. They and ε are means over polarisations. The film is free-standing and has that mean ε, and the sunlight is AM1.5G. The sphere is far smaller than the wavelength, and a value for a range is a mean over photon energy.", "The lowest plasmon is taken as the first energy at which ε₁ rises through zero with an ε₂ under 2, or under 5 if that zero is sharp. The strongest peak of energy loss can lie far higher. Over 8 eV ε₁ often grazes zero, so the plasmon can be many eV wide, and another zero could have counted. Its energy hasn't been tested against measurement."], "values": {"unscreened_plasma_energy_of_free_electrons_eV": 4.06, "least_unscreened_plasma_energy_over_polarisations_eV": 1.69, "polarisation_of_plasmon_and_onset": "across c", "lowest_plasmon_eV": 14.8, "interband_onset_eV": null, "reflectance_percent": {"450 nm": 46, "550 nm": 49, "633 nm": 50, "650 nm": 53}, "permittivity_at_633_nm": {"ε1": 0.15, "ε2": 10}, "interband_ε2": {"0.5 eV": 101, "0.75 eV": 47, "1 eV": 29, "1.25 eV": 18, "1.5 eV": 11, "2 eV": 11, "3 eV": 12, "5 eV": 8.6}, "colour_CIELAB": {"L*": 75, "a*": -1, "b*": 2, "C*": 2}, "sunlight_absorbed_by_an_opaque_piece_percent": 39, "daylight_through_a_10_nm_film_percent": 34, "width_of_hyperbolic_range_eV": 0.0, "absorption_of_a_small_sphere_in_water_um2_per_um3": {"400 to 700 nm": 19, "700 to 1350 nm": 5.7}, "mean_interband_ε2_from_800_to_2500_nm": 35}, "structure": {"cell": {"a": 4.475, "c": 18.778}, "sites": [["Y", "2g", 0, 0.5, 0.1143], ["Y", "2g", 0, 0.5, 0.6128], ["Ni", "1a", 0, 0, 0], ["Ni", "1b", 0.5, 0.5, 0], ["Ni", "1c", 0.5, 0.5, 0.5], ["Bi", "2e", 0, 0, 0.2502], ["Bi", "2f", 0.5, 0.5, 0.2513], ["Bi", "2g", 0, 0.5, 0.432], ["Bi", "2g", 0, 0.5, 0.9271]], "relaxed_in": "r²SCAN+rVV10", "starting_structure": "a calculated one, made by putting other elements into a structure from the Materials Project or the Crystallography Open Database and relaxing it with the learned potential PET-OMat"}, "ground_state": {"method": "r²SCAN+rVV10", "program": "dft", "energy_above_hull_meV_per_atom": 40, "magnetic_order": "none"}, "notes_on_the_results": {"notes": ["The free electrons' plasma energy is 4.06 eV (4.8 across c and 1.7 along c). The plasmon is given for light polarised across c, where the crystal conducts best. With the transitions between bands, the lowest plasmon lies at 14.80 eV, where that polarisation's ε₁ rises through zero and ε₂, with the free electrons' part, is 0.49.", "Up to 8 eV, the mean ε₂ of the transitions between bands has a local peak of 14 at 2.4 eV. For light polarised across c, the ε₂ of the transitions between bands is already over 1 at 0.3 eV, the lowest energy that is looked at, so no onset is given. A clear window, in which it stays under 1 just above the plasmon, is looked for only where the plasmon lies under 5 eV.", "At 633 nm, by axis, ε is −5.1 + 9.8i across c and 11 + 11i along c. Depending on the polarisation, it reflects 56% across c and 39% along c, a contrast of 16 points by the unrounded values.", "The absorption of a small sphere of it in water has no strong, clear peak between 0.5 and 5 eV, but rises to 60 μm² per μm³ by 5 eV. The sphere's plasmon needs ε₁ near −3.5 and a small ε₂.", "From 1.44 eV to 3.78 eV, ε₁ is negative for one polarisation and positive for another, and that is the widest of several such stretches. But to count as hyperbolic it has to be larger in size than ε₂ in both, and no such range is 0.05 eV wide. Within that stretch it comes nearest at 1.79 eV, where ε is −9.9 + 9.9i across c and 8.9 + 9.1i along c."]}, "run_times": {"this_property": ["r²SCAN+rVV10 single point with independent-particle optics (15 atoms, 196 k-points, 98-point k-mesh for the optics, 250 bands, k·p interpolation between the k-points): 75 s on 16 vCPUs (Intel Xeon)."]}}